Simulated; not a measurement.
{"formula": "La2Au", "space_group": "Pnma", "property": "surface energy and work function", "of": {"face": "(1 0 1)", "termination": "La, with Au at 0.64 Å beneath it as cut"}, "method": {"name": "r²SCAN on a slab", "program": "dft", "known_error": "In our r²SCAN tests, work functions were 0.2 eV too low on average and up to 0.7 (37 faces of 16 crystals), and five elements' mean surface energies within 21% of measurement; compounds' are untested."}, "notes": ["The surface stress is rough: in our test on one face of a metal, it went from 0.8 to 1.9 N/m with the mesh and the thickness.", "The cut breaks 16.0 La–Au (3.05 to 3.93 Å) and 16.0 La–La (3.60 to 4.02 Å) bonds per nm², for the two new faces together.", "The slab is bare and stoichiometric. A learned potential (PET-OMat) chose its cut and starting positions, from which r²SCAN relaxed it. A reconstruction may have been missed, and no other thickness was tried.", "The values leave out spin–orbit coupling."], "values": {"surface_energy_J_per_m2": 0.97, "work_function_eV": 2.85, "tensile_surface_stress_averaged_over_directions_N_per_m": 1.2, "outer_atoms_move_out_from_slab_middle_A": {"La": -0.34}}, "structure": {"cell": {"a": 7.466, "b": 5.173, "c": 9.511}, "sites": [["La", "4c", 0.0004, 0.25, 0.1723], ["La", "4c", 0.1499, 0.25, 0.5922], ["Au", "4c", 0.2416, 0.25, 0.9084]], "relaxed_in": "r²SCAN", "starting_structure": "a calculated one from the Materials Project", "slab": {"atoms": 24, "thickness_A": 11.7, "surface_cell": {"a": 5.17, "b": 12.09, "gamma": 90.0}}}, "ground_state": {"method": "r²SCAN", "program": "dft", "energy_above_hull_meV_per_atom": 0, "magnetic_order": "none"}, "notes_on_the_results": {"notes": ["Another cut of this face gives 0.92 J/m², as the mean of its two sides.", "Another cut of this face gives 0.96 J/m², as the mean of its two sides."]}, "run_times": {"this_property": ["The learned potential PET-OMat, first guess at the structure, which DFT may not use (12 atoms): 8 s on 4 vCPUs (Intel Xeon).", "The learned potential PET-OMat, screening and relaxations of candidate slabs, 4 runs (at most 112 atoms): from 32 s (1 face) to 3.4 min (13 faces) on 16 vCPUs, summing to 6.3 min.", "r²SCAN relaxation in a fixed cell, 6 runs (cell with vacuum): from 57 s (24 atoms, 21 k-points, 7 steps) to 5.4 min (48 atoms, 12 k-points, 6 steps) on 16 vCPUs (AMD EPYC), summing to 13 min.", "r²SCAN single point, 11 runs: from 24 s (12 atoms, 594 k-points) to 4.3 min (48 atoms, 30 k-points, cell with vacuum) on 16 vCPUs (AMD EPYC), summing to 17 min.", "Together these used 9.6 vCPU-hours.", "These runs were for 6 cuts of its faces together."]}}